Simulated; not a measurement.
{"series": "Ions by the loss of NMe2 from Zr(NMe2)(OH)ₙ, in the gas", "what_changes": "the number of OH ligands, n", "about": "These values are gathered from the members' own records, and the series may have further members that aren't given here. A pair of members is compared in the methods that have both. The methods disagree on it if two put it in opposite orders, each by more than any stated margin, and it's otherwise too close to tell if one is within that margin. Signs are counted likewise. A percentage is null where the mean size is within the margin. Agreement between methods doesn't show that they're right.", "quantities": [{"quantity": "the threshold at 0 K of dissociative attachment, with the electron on what is lost, in eV", "methods_and_checks": ["A threshold is the least energy that an electron has to bring for the parts at rest, with no barrier or resonance calculated, and a negative one means that the step gives out energy. Single points in PySCF, in a triple-zeta basis with diffuse functions (quadruple zeta for CCSD(T)), on ωB97X-D3(BJ) structures, with a shared spin–orbit shift and, unless the value is vertical, zero-point energy. A member may never have been made. Each ion has the lowest form that any start reached. Other isomers weren't searched for, and may lie lower. Thresholds of attachment aren't checked against measurements."], "members": [{"member": "e⁻ + Zr(NMe2) → Zr + NMe2⁻", "note": "The methods disagree on the spin of Zr(NMe2): the quartet is lower in r²SCAN-D4, by up to 0.06 eV. The relaxed Zr(NMe2) is taken as the doublet in every method. One determinant may give only part of the spin–orbit lowering of the free Zr, so thresholds that produce it may be too high.", "ωB97M-V": 2.96, "PBE0-D3(BJ)": 3.11, "r²SCAN-D4": 3.01, "B2GP-PLYP-D3(BJ)": 3.08, "CCSD(T)": 3.12}, {"member": "e⁻ + Zr(NMe2)(OH) → Zr(OH) + NMe2⁻", "note": "The methods disagree on the spin of Zr(NMe2)(OH): the triplet is lower in PBE0-D3(BJ) and r²SCAN-D4, by up to 0.05 eV. The relaxed Zr(NMe2)(OH) is taken as the singlet in every method. In ωB97M-V, Zr(NMe2)(OH) is a mixture of spins (⟨S²⟩ is 0.56, against 0.00 for a pure singlet), and no energy is corrected for that. Its own record has more doubts.", "ωB97M-V": 3.2, "PBE0-D3(BJ)": 3.41, "r²SCAN-D4": 3.33, "B2GP-PLYP-D3(BJ)": 3.36, "CCSD(T)": 3.22}, {"member": "e⁻ + Zr(NMe2)(OH)2 → Zr(OH)2 + NMe2⁻", "note": "The methods disagree on the spin of Zr(OH)2: the singlet is lower in ωB97M-V, by up to 0.05 eV. The relaxed Zr(OH)2 is taken as the triplet in every method.", "ωB97M-V": 3.58, "PBE0-D3(BJ)": 3.53, "r²SCAN-D4": 3.47, "B2GP-PLYP-D3(BJ)": 3.67, "CCSD(T)": 3.66}, {"member": "e⁻ + Zr(NMe2)(OH)3 → Zr(OH)3 + NMe2⁻", "ωB97M-V": 3.18, "PBE0-D3(BJ)": 3.15, "r²SCAN-D4": 3.06, "B2GP-PLYP-D3(BJ)": 3.28, "CCSD(T)": 3.24}], "agreement": {"margin": 0.05, "all methods": {"on_each_member's_sign": {"agree": 4, "disagree": 0}, "on_each_pair's_order": {"agree": 4, "disagree": 0, "too_close_to_tell": 2}}, "PBE0-D3(BJ) against ωB97M-V": {"on_each_member's_sign": {"agree": 4, "disagree": 0}, "on_each_pair's_order": {"agree": 4, "disagree": 0, "too_close_to_tell": 2}, "mean_difference": 0.07, "mean_absolute_difference_as_percent_of_the_mean_size": 3.4, "mean_absolute_difference_in_changes_between_members_as_percent_of_their_mean_size": 51.1}, "r²SCAN-D4 against ωB97M-V": {"on_each_member's_sign": {"agree": 4, "disagree": 0}, "on_each_pair's_order": {"agree": 4, "disagree": 0, "too_close_to_tell": 2}, "mean_difference": -0.0125, "mean_absolute_difference_as_percent_of_the_mean_size": 3.2, "mean_absolute_difference_in_changes_between_members_as_percent_of_their_mean_size": 48.4}, "B2GP-PLYP-D3(BJ) against ωB97M-V": {"on_each_member's_sign": {"agree": 4, "disagree": 0}, "on_each_pair's_order": {"agree": 5, "disagree": 0, "too_close_to_tell": 1}, "mean_difference": 0.117, "mean_absolute_difference_as_percent_of_the_mean_size": 3.6, "mean_absolute_difference_in_changes_between_members_as_percent_of_their_mean_size": 12.2}, "CCSD(T) against ωB97M-V": {"on_each_member's_sign": {"agree": 4, "disagree": 0}, "on_each_pair's_order": {"agree": 5, "disagree": 0, "too_close_to_tell": 1}, "mean_difference": 0.08, "mean_absolute_difference_as_percent_of_the_mean_size": 2.5, "mean_absolute_difference_in_changes_between_members_as_percent_of_their_mean_size": 23.4}}}, {"quantity": "the threshold at 0 K of dissociative ionisation, in eV", "methods_and_checks": ["A threshold is the least energy that an electron has to bring for the parts at rest, with no barrier or resonance calculated, and a negative one means that the step gives out energy. Single points in PySCF, in a triple-zeta basis with diffuse functions (quadruple zeta for CCSD(T)), on ωB97X-D3(BJ) structures, with a shared spin–orbit shift and, unless the value is vertical, zero-point energy. A member may never have been made. Each ion has the lowest form that any start reached. Other isomers weren't searched for, and may lie lower. The check that follows covers only the members that are marked as within it. On 16 measured thresholds of dissociative ionisation (of halomethanes, three hydrides and three carbonyls), ωB97M-V is off by a mean of 0.25 eV (2.1%), which passes the limit of 3% that was set beforehand, as do its trends."], "members": [{"member": "e⁻ + Zr(NMe2) → Zr⁺ + NMe2 + 2 e⁻", "note": "The methods disagree on the spin of Zr(NMe2): the quartet is lower in r²SCAN-D4, by up to 0.06 eV. The relaxed Zr(NMe2) is taken as the doublet in every method. One determinant may give only part of the spin–orbit lowering of the free Zr⁺, so thresholds that produce it may be too high.", "ωB97M-V": 9.98, "PBE0-D3(BJ)": 9.83, "r²SCAN-D4": 9.77, "B2GP-PLYP-D3(BJ)": 10.06, "CCSD(T)": 10.25}, {"member": "e⁻ + Zr(NMe2)(OH) → Zr(OH)⁺ + NMe2 + 2 e⁻", "note": "The methods disagree on the spin of Zr(NMe2)(OH): the triplet is lower in PBE0-D3(BJ) and r²SCAN-D4, by up to 0.05 eV. The relaxed Zr(NMe2)(OH) is taken as the singlet in every method. In ωB97M-V, Zr(NMe2)(OH) is a mixture of spins (⟨S²⟩ is 0.56, against 0.00 for a pure singlet), and no energy is corrected for that.", "ωB97M-V": 9.88, "PBE0-D3(BJ)": 9.79, "r²SCAN-D4": 9.73, "B2GP-PLYP-D3(BJ)": 9.95, "CCSD(T)": 10.09}, {"member": "e⁻ + Zr(NMe2)(OH)2 → Zr(OH)2⁺ + NMe2 + 2 e⁻", "ωB97M-V": 10.09, "PBE0-D3(BJ)": 10.04, "r²SCAN-D4": 9.97, "B2GP-PLYP-D3(BJ)": 10.26, "CCSD(T)": 10.33}, {"member": "e⁻ + Zr(NMe2)(OH)3 → Zr(OH)3⁺ + NMe2 + 2 e⁻", "ωB97M-V": 9.97, "PBE0-D3(BJ)": 9.88, "r²SCAN-D4": 9.79, "B2GP-PLYP-D3(BJ)": 10.1, "CCSD(T)": 10.14}], "agreement": {"margin": 0.05, "all methods": {"on_each_member's_sign": {"agree": 4, "disagree": 0}, "on_each_pair's_order": {"agree": 3, "disagree": 0, "too_close_to_tell": 3}}, "PBE0-D3(BJ) against ωB97M-V": {"on_each_member's_sign": {"agree": 4, "disagree": 0}, "on_each_pair's_order": {"agree": 4, "disagree": 0, "too_close_to_tell": 2}, "mean_difference": -0.095, "mean_absolute_difference_as_percent_of_the_mean_size": 1.0, "mean_absolute_difference_in_changes_between_members_as_percent_of_their_mean_size": 46.9}, "r²SCAN-D4 against ωB97M-V": {"on_each_member's_sign": {"agree": 4, "disagree": 0}, "on_each_pair's_order": {"agree": 4, "disagree": 0, "too_close_to_tell": 2}, "mean_difference": -0.165, "mean_absolute_difference_as_percent_of_the_mean_size": 1.7, "mean_absolute_difference_in_changes_between_members_as_percent_of_their_mean_size": 46.9}, "B2GP-PLYP-D3(BJ) against ωB97M-V": {"on_each_member's_sign": {"agree": 4, "disagree": 0}, "on_each_pair's_order": {"agree": 5, "disagree": 0, "too_close_to_tell": 1}, "mean_difference": 0.112, "mean_absolute_difference_as_percent_of_the_mean_size": 1.1, "mean_absolute_difference_in_changes_between_members_as_percent_of_their_mean_size": 54.7}, "CCSD(T) against ωB97M-V": {"on_each_member's_sign": {"agree": 4, "disagree": 0}, "on_each_pair's_order": {"agree": 4, "disagree": 0, "too_close_to_tell": 2}, "mean_difference": 0.222, "mean_absolute_difference_as_percent_of_the_mean_size": 2.2, "mean_absolute_difference_in_changes_between_members_as_percent_of_their_mean_size": 51.6}}}, {"quantity": "the threshold at 0 K of dissociative attachment, with the electron on what remains, in eV", "methods_and_checks": ["A threshold is the least energy that an electron has to bring for the parts at rest, with no barrier or resonance calculated, and a negative one means that the step gives out energy. Single points in PySCF, in a triple-zeta basis with diffuse functions (quadruple zeta for CCSD(T)), on ωB97X-D3(BJ) structures, with a shared spin–orbit shift and, unless the value is vertical, zero-point energy. A member may never have been made. Each ion has the lowest form that any start reached. Other isomers weren't searched for, and may lie lower. Thresholds of attachment aren't checked against measurements."], "members": [{"member": "e⁻ + Zr(NMe2) → Zr⁻ + NMe2", "note": "The methods disagree on the spin of Zr(NMe2): the quartet is lower in r²SCAN-D4, by up to 0.06 eV. The relaxed Zr(NMe2) is taken as the doublet in every method. One determinant may give only part of the spin–orbit lowering of the free Zr⁻, so thresholds that produce it may be too high.", "ωB97M-V": 3.13, "PBE0-D3(BJ)": 2.9, "r²SCAN-D4": 2.74, "B2GP-PLYP-D3(BJ)": 3.35, "CCSD(T)": 3.32}, {"member": "e⁻ + Zr(NMe2)(OH) → Zr(OH)⁻ + NMe2", "note": "The methods disagree on the spin of Zr(NMe2)(OH): the triplet is lower in PBE0-D3(BJ) and r²SCAN-D4, by up to 0.05 eV. The relaxed Zr(NMe2)(OH) is taken as the singlet in every method. In ωB97M-V, Zr(NMe2)(OH) is a mixture of spins (⟨S²⟩ is 0.56, against 0.00 for a pure singlet), and no energy is corrected for that. Its own record has more doubts.", "ωB97M-V": 3.24, "PBE0-D3(BJ)": 3.17, "r²SCAN-D4": 3.12, "B2GP-PLYP-D3(BJ)": 3.45, "CCSD(T)": 3.3}, {"member": "e⁻ + Zr(NMe2)(OH)2 → Zr(OH)2⁻ + NMe2", "ωB97M-V": 3.39, "PBE0-D3(BJ)": 3.48, "r²SCAN-D4": 3.46, "B2GP-PLYP-D3(BJ)": 3.55, "CCSD(T)": 3.44}, {"member": "e⁻ + Zr(NMe2)(OH)3 → Zr(OH)3⁻ + NMe2", "ωB97M-V": 3.42, "PBE0-D3(BJ)": 3.34, "r²SCAN-D4": 3.28, "B2GP-PLYP-D3(BJ)": 3.46, "CCSD(T)": 3.37}], "agreement": {"margin": 0.05, "all methods": {"on_each_member's_sign": {"agree": 4, "disagree": 0}, "on_each_pair's_order": {"agree": 2, "disagree": 0, "too_close_to_tell": 4}}, "PBE0-D3(BJ) against ωB97M-V": {"on_each_member's_sign": {"agree": 4, "disagree": 0}, "on_each_pair's_order": {"agree": 5, "disagree": 0, "too_close_to_tell": 1}, "mean_difference": -0.0725, "mean_absolute_difference_as_percent_of_the_mean_size": 3.6, "mean_absolute_difference_in_changes_between_members_as_percent_of_their_mean_size": 95.1}, "r²SCAN-D4 against ωB97M-V": {"on_each_member's_sign": {"agree": 4, "disagree": 0}, "on_each_pair's_order": {"agree": 5, "disagree": 0, "too_close_to_tell": 1}, "mean_difference": -0.145, "mean_absolute_difference_as_percent_of_the_mean_size": 5.5, "mean_absolute_difference_in_changes_between_members_as_percent_of_their_mean_size": 137.3}, "B2GP-PLYP-D3(BJ) against ωB97M-V": {"on_each_member's_sign": {"agree": 4, "disagree": 0}, "on_each_pair's_order": {"agree": 4, "disagree": 0, "too_close_to_tell": 2}, "mean_difference": 0.157, "mean_absolute_difference_as_percent_of_the_mean_size": 4.8, "mean_absolute_difference_in_changes_between_members_as_percent_of_their_mean_size": 57.8}, "CCSD(T) against ωB97M-V": {"on_each_member's_sign": {"agree": 4, "disagree": 0}, "on_each_pair's_order": {"agree": 3, "disagree": 0, "too_close_to_tell": 3}, "mean_difference": 0.0625, "mean_absolute_difference_as_percent_of_the_mean_size": 2.7, "mean_absolute_difference_in_changes_between_members_as_percent_of_their_mean_size": 71.6}}}]}